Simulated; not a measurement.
{"formula": "ErMn6Sn6", "space_group": "P6/mmm", "property": "Bader charges", "method": {"name": "r²SCAN, with Bader's analysis of the density", "program": "our DFT code", "known_error": "In our tests on ten compounds of lanthanides with 4f in the core, our DFT code's charge on the lanthanide was 0.03 to 0.08 e higher than VASP's, and no other element's differed by more."}, "notes": ["Sites are numbered by element in the order of the structure's list, and are given only where an element's atoms differ by 0.05 e or more.", "A Bader charge is not an oxidation state: in a salt it's usually smaller, and in an alloy it also counts how the atoms share the space.", "Our own script averages the atoms' charges, and gives any maximum of the density on a bond between two like atoms of a non-metal or metalloid to those atoms.", "Electrons between the atoms, as in an electride, count as an atom's unless the density has a maximum there.", "The values leave out spin–orbit coupling.", "The remaining notes are on the crystal's structure and ground state.", "Er is calculated as trivalent, with its 4f electrons held in the core, so their moment and levels are left out. Its PAW file is pslibrary's, regenerated with an added f projector that was set by agreement with VASP.", "The ground state's values with spin–orbit coupling are our DFT code's without it, plus the changes that VASP finds in r²SCAN, since our DFT code can't add it with our PAW files that hold 4f electrons in the core.", "r²SCAN can give a metal moments that are too large, or that the real one lacks, and can choose the wrong order.", "r²SCAN's large moments on Mn made several metals' volumes over 5% too large in our tests."], "caution": "The crystal's structure or ground state is in some doubt; see the notes after the results.", "values": {"mean_charges_e": {"Er": 1.51, "Mn": 0.26, "Sn": -0.51}, "charges_of_unlike_sites_e": {"Sn1": -0.82, "Sn2": -0.26, "Sn3": -0.46}, "mean_basin_volumes_Å3": {"Er": 17.0, "Mn": 14.3, "Sn": 24.4}}, "structure": {"cell": {"a": 5.632, "c": 9.073}, "sites": [["Er", "1a", 0, 0, 0], ["Mn", "6i", 0.5, 0, 0.2468], ["Sn", "2c", "1/3", "2/3", 0], ["Sn", "2d", "1/3", "2/3", 0.5], ["Sn", "2e", 0, 0, 0.3376]], "relaxed_in": "r²SCAN", "starting_structure": "a calculated one from the Materials Project"}, "ground_state": {"method": "r²SCAN", "program": "our DFT code", "energy_above_hull_meV_per_atom": 1, "magnetic_order_without_4f_moments": "antiferromagnetic"}, "notes_on_the_results": {"notes": ["The remaining notes are on the crystal's structure and ground state.", "In its magnetic order, a distortion strains the crystal by up to 0.5% and shifts atoms by up to 0.03 Å, which is averaged out in the structure that is given."]}, "run_times": {"this_property": ["Our DFT code, r²SCAN single point with Bader charges (26 atoms, 300 k-points, spin-polarised): 3.9 min on 16 vCPUs (AMD EPYC)."]}}